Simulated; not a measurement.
{"formula": "NaPr(SeO4)2", "space_group": "P-1", "property": "point defect", "of": {"defect": "interstitial H"}, "method": {"name": "r²SCAN supercell at one k-point, searched from several starting structures in PBEsol, corrected for its size, and set against HSE06's band edges", "program": "VASP 6.6.1, with our DFT code for the band edges and the permittivity, and pydefect 0.10.1 for the correction", "known_error": "Hydrogen's levels were 0.07 eV from measured ones on average in eight semiconductors, though in wide gaps it came out deep where a shallow state is also seen; formation energies were 0.5 eV off for Schottky and Frenkel pairs, nearly all in halides, and a like calculation of neutral oxygen vacancies was 0.8 eV off."}, "notes": ["Charges from +1 to −1 were calculated, in a supercell of 72 atoms whose images lie 9.7 Å apart. There, at one mean-value k-point, away from Γ, VASP relaxed eleven defect structures with PBEsol, and then, with r²SCAN, the best at each charge that the defect held. A relaxation stops, often at its first step in the second functional, once it is predicted to gain under 4 meV more in the first or 8 meV in the second, and that gain is counted. One that runs out of steps may have up to 50 meV left. The size correction (after Kumagai and Oba) uses a static permittivity of 6.9 to 9.5 by axis.", "Aligned by the mean electrostatic potential, HSE06's valence-band top lies 0.84 eV below r²SCAN's, and its conduction-band bottom 0.49 eV above r²SCAN's, whose gap is 4.45 eV with the supercell's settings. The 4f electrons of Pr are held in the core, so any band edge, level or trapping that they would bring is left out. Unless it is said below, a deep level stays put while those edges move, so its depth changes by that edge's shift.", "Only its likeliest places were calculated, so a lower one may have been missed. Only the nearest neighbours are listed, so longer bonds may be left out. HSE06 often makes so wide a gap too narrow, by a few tenths of an eV or, in the widest, by over 2 eV, so levels may lie further from one edge or both than is given, and one just inside the true gap may be missed. The edges' error also passes into the formation energies of charged states, and of those with a shallow or localised carrier.", "The remaining notes are on the crystal's structure and ground state.", "Pr is calculated as trivalent, with its 4f electrons held in the core, so their moment and levels are left out. Its PAW file is pslibrary's, regenerated with an added f projector that was set by agreement with VASP.", "Pr's filled 4f level can really lie above the anions' bands, and narrow the gap greatly.", "The gap in r²SCAN is usually too narrow, unless a real 4f level lies inside it."], "values": {"host_band_gap_eV": 5.78, "stable_charges": [1, -1], "transition_levels": [{"charges": "+1/-1", "above_valence_band_eV": 3.5, "below_conduction_band_eV": 2.28}], "formation_energy_with_fermi_level_at_valence_band_top_eV": {"+1": -2.07, "0": 1.79, "-1": 4.93}, "formation_energy_with_fermi_level_in_mid_gap_eV": 0.82, "growth_for_these_energies": {"chemical_potentials_from_elements_at_0_K_eV": {"H": -1.32}, "in_equilibrium_with": ["solid Na₂SeO₄ from the Materials Project", "solid Pr₂(SeO₃)₃ from the Materials Project", "solid Na₄(SeO₄)₂·3H₂O from the Materials Project"]}, "capture_of_a_carrier": {"charge_before": -1, "captures": "hole", "zero_phonon_line_eV": 3.14, "relaxation_energy_eV": 1.42, "mean_phonon_energy_meV": 52, "huang_rhys_factor": null, "classical_barrier_to_nonradiative_capture_eV": 0.52, "emission_peak_if_radiative_eV": 1.72, "emission_width_at_300_K_eV": 0.73}}, "structure": {"cell": {"a": 6.611, "b": 7.158, "c": 7.382, "alpha": 80.85, "beta": 82.91, "gamma": 89.58}, "sites": [["Na", "2i", 0.0723, 0.1915, 0.2171], ["Pr", "2i", 0.3566, 0.694, 0.3009], ["Se", "2i", 0.1339, 0.3146, 0.7162], ["Se", "2i", 0.4274, 0.7856, 0.7883], ["O", "2i", 0.0058, 0.8534, 0.3381], ["O", "2i", 0.0327, 0.5161, 0.2613], ["O", "2i", 0.2575, 0.2443, 0.8932], ["O", "2i", 0.2725, 0.7972, 0.9784], ["O", "2i", 0.2859, 0.7865, 0.6201], ["O", "2i", 0.3213, 0.3871, 0.5481], ["O", "2i", 0.4096, 0.0356, 0.2593], ["O", "2i", 0.4358, 0.4052, 0.1812]], "relaxed_in": "r²SCAN", "starting_structure": "a calculated one from the Materials Project"}, "ground_state": {"method": "r²SCAN", "program": "our DFT code", "energy_above_hull_meV_per_atom": 0, "magnetic_order_without_4f_moments": "none"}, "notes_on_the_results": {"notes": ["The level (+1/−1) takes more than one electron at once (negative U), and there the charge 0 lies 0.36 eV higher.", "At a charge of +1, it has 2 O at 1.16 to 1.26 Å. At a charge of −1, it has 1 O at 0.98 Å, and one O atom has moved 1.2 Å off its site.", "By these energies the crystal can't form from O₂ at 1000 K and 1 bar (−1.10 eV for O), so the growth that needs the least of that gas is taken, whether or not it is the best. The competing phases have Pr only as trivalent, so a real phase with another valence could raise the defect's least cost. From H₂ gas at 1000 K and 1 bar, whatever else that would form, H⁺ costs −2.68 eV with the Fermi level at the valence-band top.", "At a charge of −1 the defect can capture a hole from the valence-band top, which frees 3.14 eV. The atoms then move, by 10.0 amu^½ Å in mass-weighted distance, and give 1.42 eV to phonons, so the emission peaks at 1.72 eV. Of that relaxation, 0.38 eV is the correction for the cell's size, mostly for the ions' polarisation beyond it. The motion and its forces are only those within the cell. By the forces that set off that motion, the phonons' mean energy is 52 meV, and so the Huang–Rhys factor is 27. That makes the band 0.64 eV wide at half its height in the cold, and 0.73 eV at 300 K. The two states' parabolas cross 0.52 eV up, which is the classical barrier to capture without light. Any error in HSE06's gap passes into these energies. This capture is at the level (0/−1), 3.14 eV above the valence-band top and 2.64 eV below the conduction-band bottom. That isn't among the levels above, since the state at a charge of 0 misses being stable by 0.36 eV where it comes nearest. In that state, with one unpaired electron and 81% of the atoms' spin on two O and one Se, it has 1 O at 1.00 Å. Stiff modes rule the phonons' mean energy, and far softer ones the atoms' motion, so that Huang–Rhys factor can't be trusted. The hole is taken from its band's edge, though by this method it first traps itself in this crystal, by 0.90 eV, which would lower the zero-phonon line by as much. In our tests in GaN, this method's emission peaks were 0.15 to 0.9 eV too low.", "In r²SCAN the lowest state at a charge of −1 came from the proton's own structure, and lies 1.50 eV below the best from the other starting structures.", "Steam and hydrogen's other gaseous compounds are counted only as solids at 0 K, so in a crystal that hydrogen reduces easily the true formation energy is higher. With the Fermi level less than 2.07 eV above the valence-band top, or less than 0.85 eV below the conduction-band bottom, its energy is below zero, so it would form until it had pushed the Fermi level back."]}, "run_times": {"this_property": ["Our DFT code, r²SCAN single point (24 atoms, 36 k-points): 24 s on 4 vCPUs (AMD EPYC).", "Our DFT code, HSE06 single point (24 atoms, 16 k-points): 1.8 min on 16 vCPUs (AMD EPYC).", "Our DFT code, r²SCAN single point with band energies (24 atoms, 60 k-points, bands at 4 k-points): 10 s on 16 vCPUs (AMD EPYC).", "Our DFT code, r²SCAN DFPT Γ-point phonons, permittivity and Born charges with their ground state (24 atoms, 36 k-points, 4×4×4 k-mesh for the field's response in a reduced basis): 30 min on 16 vCPUs (AMD EPYC).", "pydefect, finite-size charge corrections, 13 runs: 2 to 3 s each on 4 vCPUs (AMD EPYC), summing to 31 s.", "Its runs, timed or not, include those on the perfect crystal, and any on an element, but not those behind its hull of competing phases."]}}